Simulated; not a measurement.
{"formula": "Cu2Au8Al", "space_group": "C2/m", "property": "orbital make-up of the electronic states", "method": {"name": "r²SCAN, with Löwdin's projections of the states", "program": "our DFT code", "known_error": "In our tests on 61 crystals, our DFT code and VASP agreed within 0.05 eV on a centre and 1 point on a share nine times in ten, but another choice of orbitals often changes a share by 10 to 60% of itself, and typically moves a centre by 0.1 eV, or by 0.3 for an early metal's d and 0.7 for a metal's p."}, "notes": ["Our DFT code projects the states on free atoms' orbitals, made orthogonal by Löwdin's method, and our own script averages over energy, so counts and shares are approximate.", "A shell's centre is the mean energy of the middle 80% of its filled states, over all its element's atoms, and its marks are the means around their 10% and 90% points. Its count includes its share of the bonds, so a formally empty shell has one too.", "Energies are from the Fermi level, and states are counted down to −12 eV, or −17 for Al 3p. A shell may have gaps between its marks, so its centre is a mean and needn't be a level. Weight in a distant band can pull a mark far out, and the centre too.", "Densities of states are of both spins, and are converged to about 5%, except beside narrow peaks and in dips. Those at the Fermi level are averaged over about 0.1 eV, so beside a steep edge they take in its tail.", "These states are calculated without spin–orbit coupling, which would split Au 5d."], "caution": "Some of these results are doubtful; see the notes after them.", "values": {"filled_shells": {"Cu 3d": {"electrons_per_atom": 9.8, "centre_eV": -2.38, "lower_mark_eV": -4.3, "upper_mark_eV": -1.7}, "Au 5d": {"electrons_per_atom": 9.7, "centre_eV": -4.7, "lower_mark_eV": -6.6, "upper_mark_eV": -2.5}, "Al 3p": {"electrons_per_atom": 2.4, "centre_eV": -4.64, "lower_mark_eV": -7.9, "upper_mark_eV": -0.6}}, "states_at_the_fermi_level_per_eV_per_atom": 0.27, "mean_states_per_eV_per_atom_in_ranges_from_the_fermi_level": {"−1.5 to 0 eV": 0.33, "−0.3 to 0 eV": 0.31, "0 to 0.3 eV": 0.26, "0 to 1.5 eV": 0.25}, "shares_at_the_fermi_level_percent": {"Au 5d": 21, "Al 3p": 13, "Cu 3d": 8, "the rest": 59}, "states_at_the_fermi_level_per_eV_per_atom_of_its_element": {"Cu 3d": 0.11, "Au 5d": 0.077, "Al 3p": 0.37}}, "structure": {"cell": {"a": 14.035, "b": 4.173, "c": 6.456, "beta": 109.28}, "sites": [["Cu", "4i", 0.2803, 0, 0.3589], ["Au", "4i", 0.1017, 0, 0.4502], ["Au", "4i", 0.1765, 0, 0.9244], ["Au", "4i", 0.3511, 0, 0.7952], ["Au", "4i", 0.4571, 0, 0.2675], ["Al", "2a", 0, 0, 0]], "relaxed_in": "r²SCAN", "starting_structure": "a calculated one from the Alexandria database"}, "ground_state": {"method": "r²SCAN", "program": "our DFT code", "energy_above_hull_meV_per_atom": 30, "magnetic_order": "none"}, "notes_on_the_results": {"notes": ["Within 1.5 eV of the Fermi level the density of states, per eV and atom and averaged over about 0.1 eV, is highest (0.45) at the lower end of that range. Within 1.5 eV of the Fermi level it is lowest (0.24) at +0.85 eV.", "The rest of the states lies in shells that aren't named, such as most elements' outer s, or in no orbital, as between the atoms. At the Fermi level it is so large that the named shells are a poor description. Most metals' empty p shells aren't projected on, so their neighbours' counts and shares take in part of that weight."]}, "run_times": {"this_property": ["Our DFT code, r²SCAN single point with density of states (11 atoms, 486 k-points, 3,179-point k-mesh for the density of states): 92 s on 16 vCPUs (AMD EPYC)."]}}